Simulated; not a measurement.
{"formula": "SrCr(AsO4)2", "space_group": "C2/m", "property": "refractive index and optical absorption", "method": {"name": "r²SCAN+U by independent particles, moved to HSE06's gap, without excitons, local fields, phonons or spin–orbit coupling", "program": "dft", "known_error": "We have no test on magnets, and in our tests on 54 other crystals with direct gaps over 1.2 eV, it missed the refractive index measured below the gap by 3% on average."}, "notes": ["The onsets share the error of HSE06's gap. In our tests on 44 magnetic insulators of 3d metals, HSE06 missed the measured gap, mostly an edge of absorption, by 0.7 eV on average, and was usually too wide.", "The remaining notes are on the crystal's structure and ground state.", "r²SCAN+U can choose the wrong magnetic order, or give one to a crystal that really has none."], "caution": "Some of these results are doubtful; see the notes after them.", "structure": {"cell": {"a": 7.956, "b": 5.403, "c": 7.424, "beta": 94.3}, "sites": [["Sr", "2a", 0, 0, 0], ["Cr", "2c", 0, 0, 0.5], ["As", "4i", 0.3734, 0, 0.7107], ["O", "4i", 0.2313, 0, 0.5265], ["O", "4i", 0.3058, 0, 0.9159], ["O", "8j", 0.0057, 0.2426, 0.307]], "relaxed_in": "r²SCAN+U (U = 1 eV on Cr)", "starting_structure": "a calculated one from the Alexandria database"}, "values": {"refractive_index_at_long_wavelengths": 1.95, "electronic_permittivity": 3.79, "refractive_index_at_589_nm": 2.06, "refractive_index_at_589_nm_by_polarisation": {"at 15° from c": 1.94, "at 16° from b": 1.96, "nearly perpendicular to the bc plane": 2.27}, "birefringence_at_long_wavelengths": 0.191, "birefringence_at_589_nm": 0.332, "abbe_number": null, "onset_of_direct_absorption_at_1_per_μm_eV": 2.46, "onset_above_band_gap_eV": 0.1, "onset_of_direct_absorption_at_10_per_μm_eV": 2.92, "direct_absorption_at_589_nm_per_μm": 0, "efficiency_of_an_ideal_solar_cell_0.5_μm_thick_by_direct_absorption_percent": 11.2}, "ground_state": {"method": "r²SCAN+U", "program": "dft", "energy_above_hull_meV_per_atom": 50, "magnetic_order": "antiferromagnetic"}, "notes_on_the_results": {"notes": ["Every transition is moved up by 1.62 eV, which makes the least direct gap 2.39 eV, as in HSE06. The band gap in HSE06 is 2.36 eV, and without phonons nothing is absorbed between the two.", "The transition across r²SCAN+U's least direct gap is forbidden or nearly so: its Kane energy 2|p|²/m is under 0.01 eV. No transition at that point up to 3.0 eV higher has a mean Kane energy of 1 eV.", "Some polarisation reaches 1 per μm at 2.41 eV, and at 2.75 eV all of them do, a spread of 0.34 eV. The first polarisation lies at 26° from a and the last at 25° from c, 72° apart. In between, the strongest absorption falls back to 1.6 per μm, at 2.68 eV.", "Up to 9 eV, the mean ε₂, smoothed, has peaks of 2.4 at 3.1 eV, 3.1 at 7.3 eV and 3.0 at 8.0 eV.", "The mean index rises by 0.1407 from 656 to 486 nm, for an Abbe number of 7.6, which doesn't count, since the crystal absorbs at or near those wavelengths.", "Sunlight (AM1.5G) offers 8.1 mA/cm² above the band gap of 2.36 eV, of which a film 500 nm thick on a mirror, with no reflection at its front, absorbs 5.9. With only the radiative loss of a perfect absorber with that gap, a film's efficiency would be 11.2%. That is as uncertain as the absorption near the edge.", "The shift exceeds the gap that it corrects, so the strength of the absorption near the edge is uncertain. Where that absorption is strong, the index is uncertain too, even at long wavelengths. In a magnet one shift for all transitions is crude, and those within an ion's own shell, which colour many such crystals, are missing.", "The remaining notes are on the crystal's structure and ground state.", "In our tests on oxides of tetravalent or pentavalent Cr, so narrow a gap in r²SCAN with a U was typically a quarter of HSE06's. So it may be several times too narrow, though the only one that we could set against measurement was too wide."]}, "run_times": {"this_property": ["HSE06 single point with band energies (24 atoms, 45 k-points, bands at 7 k-points, spin-polarised): 2.1 min on 16 vCPUs (AMD EPYC).", "r²SCAN+U single point with independent-particle optics, 2 runs (24 atoms, 128 k-points, spin-polarised): 63 s (1 k-point for the optics, 51 empty bands) and 37 min (90 empty bands) on 16 vCPUs (AMD EPYC).", "Together these used 11 vCPU-hours."]}}